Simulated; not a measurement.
{"fragment": "SiC", "formula": "SiC", "face": "CoAl(110)", "about": "Part of a survey of atoms and small clusters of C, B, Si and P, some with N or O, which a precursor or co-reactant might leave in the thermal atomic layer deposition of CoAl on itself. The slab was cut from the crystal at rev-vdW-DF2's lattice (a = 2.839 Å), and is 6.2 Å thick, with its lowest 50% of atoms held and Al and Co outermost. It's the face that NiAl and RhAl have lowest in rev-vdW-DF2, and its surface energy is 5% above that of CoAl's own lowest, (210), at the middle of the film's range of chemical potentials. In rev-vdW-DF2's tests of this slab with Cl, CO and an adatom, a finer k-mesh than the energies' moved an energy of adsorption by up to 0.02 eV (0.8%), a wider cell (where the site was the same) by 0.006 eV (0.3%), and more held layers by 0.04 eV (1.9%), where the percentages are of those energies' mean size. The clean slab has no moment in rev-vdW-DF2, but r²SCAN+rVV10 has a magnetic state that is 41 meV an atom lower, which isn't used.", "method": "Plane-wave PAW DFT. rev-vdW-DF2 made the structures and vibrations, from starts that learned potentials proposed, and r²SCAN+rVV10, optB88-vdW and RPBE are single points on those structures. optB88-vdW is close kin to rev-vdW-DF2, so their agreement shows little, and RPBE has no dispersion, so it binds large fragments too weakly. A star marks what is adsorbed. Each fragment is alone in its cell on a clean face, where a film that grows is crowded and rough. Energies are electronic, with no zero-point energy unless they say so. The slab is Al32Co32, with its lowest 32 atoms held, in a cell of 0.91 nm² by 22.5 Å, with a dipole correction. Its k-mesh is 2×2 shifted for structures and 3×3 shifted for energies, which are extrapolated from a Gaussian smearing of 0.2 eV. Each energy had a search for lower electronic states. rev-vdW-DF2's also tested for a magnet, and the other methods have spin only where it found one. Free molecules and solids were relaxed in rev-vdW-DF2 too, in cells and meshes of their own, and each method has one cutoff for them and the slab. Atoms count as bonded within 1.22 times the sum of their covalent radii plus 0.1 Å, and hollows of different stacking aren't told apart. Wavenumbers are with the slab held still, so by the reduced mass the stretch of a bond to one of its atoms is too low, by up to about half where that atom is much the lighter.", "search": "The learned potential PET-MAD relaxed 40 starts, which were made by docking it at random sites. It then tried 16 changes to the lowest. Another learned potential relaxed 48 more starts. DFT relaxed 5 of the proposed structures.", "known_errors": ["Against 9 binding energies of H, O and small molecules on Ru, Rh and Ir, derived from measurements, the mean absolute error was 0.33 eV (29% of the mean size) in rev-vdW-DF2, 0.49 (43%) in r²SCAN+rVV10, 0.33 (29%) in optB88-vdW and 0.29 (25%) in RPBE. In rev-vdW-DF2, all of them were too strong. RPBE's error is mostly that of NH₃ and two alkanes, which it binds too weakly or not at all. In rev-vdW-DF2, 7 differences between them of over 0.2 eV (0.61 on average) were 25% off, and 100% had the right sign. So rev-vdW-DF2 missed our pass mark (0.2 eV and 25%, with differences under 50% off and 85% right in sign). Trends between faces are barely tested. No measured case had a halogen, a precursor or a large ligand, or was on Mo or a compound.", "No measured case had B, Si, P, a bare cluster or a C–C scission, and the error in an energy of formation grows with each atom.", "A random 75 early fragments were searched again, about three times as hard and from another seed. In rev-vdW-DF2 that found a state over 0.1 eV lower (3% of a mean formation energy) in 6 of them, by at most 0.8 eV. The larger ones among them had had about 50 to 65 starts on PET-MAD, where later ones have 112."], "formation_energy_eV": {"reaction": "CH4(g) + SiH4(g) → SiC* + 4 H2(g)", "rev-vdW-DF2": 1.49, "r²SCAN+rVV10": 1.67, "optB88-vdW": 1.61, "RPBE": 2.07, "range": "0.58 eV, 34% of their mean size (0.18 eV without RPBE)", "signs": "agree"}, "in_rev-vdW-DF2": {"bonded": "C to 1 Al and 2 Co; Si to 2 Al and 1 Co", "bonds_to_the_slab_Å": {"C1–Co(s)": [1.8, 1.92], "C1–Al(s)": [2.13], "Si2–Co(s)": [2.44], "Si2–Al(s)": [2.71, 2.77]}, "own_bonds_Å": {"C1–Si2": 1.83}, "bader_charge_e": -1.09, "bader_charges_e": {"C1": -1.74, "Si2": 0.65}, "work_function_eV": {"clean": 5.0, "with_it": 5.03}, "d_band_centre_of_the_bonded_atoms_when_clean_eV": -0.72, "largest_move_of_a_slab_atom_Å": 0.14, "wavenumbers_cm-1": "94 173 284 332 485 806", "poses_and_their_eV_above_it_on_the_structures_mesh": [["C to 1 Al and 2 Co; Si to 2 Al and 1 Co", 0.0], ["C to 2 Al and 1 Co; Si to 2 Al and 2 Co", 0.17], ["C to 2 Al and 1 Co; Si to 2 Al and 1 Co", 0.2], ["C to 1 Al and 2 Co; Si to 1 Al and 2 Co", 0.3]], "structure_Å": "C1 0.00 0.00 1.08; Si2 0.25 1.53 2.05; Al(s) -1.52 1.03 -0.01; Co(s) -0.50 -1.26 -0.12; Co(s) 1.10 0.96 -0.17; Al(s) 0.24 3.31 0.00"}, "run_times": ["a search for a fragment's poses with the learned potential PET-MAD (66 atoms): 107 s on 16 vCPUs (AMD EPYC).", "relaxations with a learned potential, and not DFT (66 atoms): 4 s on one shared H100.", "rev-vdW-DF2 relaxation of a slab, 6 runs (64 to 66 atoms): 17 to 138 s each on 16 vCPUs (AMD EPYC, Intel Xeon).", "rev-vdW-DF2 single point on a slab, with a search for lower electronic states, 3 runs (64 to 66 atoms): 11 to 963 s each on 16 vCPUs (AMD EPYC, Intel Xeon).", "r²SCAN+rVV10 single point on a slab, with a search for lower electronic states, 2 runs (64 to 66 atoms): 62 to 65 s each on 16 vCPUs (AMD EPYC).", "optB88-vdW single point on a slab, with a search for lower electronic states, 2 runs (64 to 66 atoms): 23 to 26 s each on 16 vCPUs (AMD EPYC).", "RPBE single point on a slab, with a search for lower electronic states, 2 runs (64 to 66 atoms): 15 to 27 s each on 16 vCPUs (AMD EPYC, Intel Xeon).", "rev-vdW-DF2 force constants of an adsorbate by finite differences in the DFT code (66 atoms): 291 s on 16 vCPUs (Intel Xeon)."]}